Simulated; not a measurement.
{"formula": "ErPO4", "space_group": "I4_1/amd", "property": "Bader charges", "method": {"name": "r²SCAN, with Bader's analysis of the density", "program": "our DFT code", "known_error": "In our tests on ten compounds of lanthanides with 4f in the core, our DFT code's charge on the lanthanide was 0.03 to 0.08 e higher than VASP's, and no other element's differed by more."}, "notes": ["A Bader charge is not an oxidation state: in a salt it's usually smaller, and in an alloy it also counts how the atoms share the space.", "Our own script averages the atoms' charges, and gives any maximum of the density on a bond between two like atoms of a non-metal or metalloid to those atoms.", "The remaining notes are on the crystal's structure and ground state.", "Er is calculated as trivalent, with its 4f electrons held in the core, so their moment and levels are left out. Its PAW file is pslibrary's, regenerated with an added f projector that was set by agreement with VASP.", "The gap in r²SCAN is usually too narrow, but the 4f levels that are left out, above all Pr's and Tb's, can really lie inside a wide gap, and make the real one narrower still."], "caution": "The crystal's structure or ground state is in some doubt; see the notes after the results.", "values": {"mean_charges_e": {"Er": 2.31, "P": 3.89, "O": -1.55}, "mean_basin_volumes_Å3": {"Er": 11.9, "P": 2.7, "O": 13.8}}, "structure": {"origin_choice": 2, "cell": {"a": 6.835, "c": 5.971}, "sites": [["Er", "4a", 0, 0.75, 0.125], ["P", "4b", 0, 0.25, 0.375], ["O", "16h", 0, 0.0741, 0.2138]], "relaxed_in": "r²SCAN", "starting_structure": "a measured one from the Crystallography Open Database"}, "ground_state": {"method": "r²SCAN", "program": "our DFT code", "energy_above_hull_meV_per_atom": 0, "magnetic_order_without_4f_moments": "none"}, "notes_on_the_results": {"notes": ["The remaining notes are on the crystal's structure and ground state.", "Learned potentials relaxed some other structures of this formula and put them higher, and DFT didn't calculate them, so one may still be lower."]}, "run_times": {"this_property": ["Our DFT code, r²SCAN single point with Bader charges (12 atoms, 256 k-points): 17 s on 4 vCPUs (AMD EPYC)."]}}